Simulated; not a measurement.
{"formula": "PtSi", "space_group": "I4/mcm", "property": "orbital make-up of the electronic states", "method": {"name": "r²SCAN, with Löwdin's projections of the states", "program": "our DFT code", "known_error": "In our tests on 61 crystals, our DFT code and VASP agreed within 0.05 eV on a centre and 1 point on a share nine times in ten, but another choice of orbitals often changes a share by 10 to 60% of itself, and typically moves a centre by 0.1 eV, or by 0.3 for an early metal's d and 0.7 for a metal's p."}, "notes": ["Our DFT code projects the states on free atoms' orbitals, made orthogonal by Löwdin's method, and our own script averages over energy, so counts and shares are approximate.", "A shell's centre is the mean energy of the middle 80% of its filled states, over all its element's atoms, and its marks are the means around their 10% and 90% points. Its count includes its share of the bonds, so a formally empty shell has one too.", "Energies are from the Fermi level, and states are counted down to −12 eV, or −17 for Si 3p. A shell may have gaps between its marks, so its centre is a mean and needn't be a level. Weight in a distant band can pull a mark far out, and the centre too.", "Densities of states are of both spins, and are converged to about 5%, except beside narrow peaks and in dips. Those at the Fermi level are averaged over about 0.1 eV, so beside a steep edge they take in its tail.", "The rest of the states lies in shells that aren't named, such as most elements' outer s, or in no orbital, as between the atoms. Most metals' empty p shells aren't projected on, so their neighbours' counts and shares take in part of that weight.", "These states are calculated without spin–orbit coupling, which would split Pt 5d."], "structure": {"cell": {"a": 8.234, "c": 4.628}, "sites": [["Pt", "8h", 0.1756, 0.6756, 0], ["Si", "8h", 0.3866, 0.8866, 0]], "relaxed_in": "r²SCAN", "starting_structure": "a calculated one from the Alexandria database"}, "values": {"filled_shells": {"Pt 5d": {"electrons_per_atom": 9.0, "centre_eV": -3.85, "lower_mark_eV": -6.4, "upper_mark_eV": -2.0}, "Si 3p": {"electrons_per_atom": 2.7, "centre_eV": -4.45, "lower_mark_eV": -8.8, "upper_mark_eV": -1.0}}, "states_at_the_fermi_level_per_eV_per_atom": 0.15, "mean_states_per_eV_per_atom_in_ranges_from_the_fermi_level": {"−1.5 to 0 eV": 0.4, "−0.3 to 0 eV": 0.14, "0 to 0.3 eV": 0.19, "0 to 1.5 eV": 0.14}, "shares_at_the_fermi_level_percent": {"Si 3p": 56, "Pt 5d": 28, "the rest": 16}, "states_at_the_fermi_level_per_eV_per_atom_of_its_element": {"Pt 5d": 0.084, "Si 3p": 0.17}}, "ground_state": {"method": "r²SCAN", "program": "our DFT code", "energy_above_hull_meV_per_atom": 88, "magnetic_order": "none"}, "notes_on_the_results": {"notes": ["Within 1.5 eV of the Fermi level the density of states, per eV and atom and averaged over about 0.1 eV, is highest (0.67) at −1.30 eV. Within 1.5 eV of the Fermi level it is lowest (0.10) at +1.30 eV.", "The remaining notes are on the crystal's structure and ground state.", "The crystal lies 88 meV per atom above another structure of this formula, a measured one (COD 2106969) in space group Pnma."]}, "run_times": {"this_property": ["Our DFT code, r²SCAN single point with density of states (8 atoms, 9×9×9 k-mesh, 16×16×16 k-mesh for the density of states): 20 s on 16 vCPUs (AMD EPYC)."]}}